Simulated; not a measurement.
{"formula": "MnIrPd6", "space_group": "Fm-3m", "property": "orbital make-up of the electronic states", "method": {"name": "r²SCAN, with Löwdin's projections of the states", "program": "our DFT code", "known_error": "In our tests on 61 crystals, our DFT code and VASP agreed within 0.05 eV on a centre and 1 point on a share nine times in ten, but another choice of orbitals often changes a share by 10 to 60% of itself, and typically moves a centre by 0.1 eV, or by 0.3 for an early metal's d and 0.7 for a metal's p."}, "notes": ["Our DFT code projects the states on free atoms' orbitals, made orthogonal by Löwdin's method, and our own script averages over energy, so counts and shares are approximate.", "A shell's centre is the mean energy of the middle 80% of its filled states, over all its element's atoms, and its marks are the means around their 10% and 90% points. Its count includes its share of the bonds, so a formally empty shell has one too.", "Energies are from the Fermi level, and states are counted down to −12 eV. A shell may have gaps between its marks, so its centre is a mean and needn't be a level. Weight in a distant band can pull a mark far out, and the centre too.", "Densities of states are of both spins, and are converged to about 5%, except beside narrow peaks and in dips. Those at the Fermi level are averaged over about 0.1 eV, so beside a steep edge they take in its tail.", "The rest of the states lies in shells that aren't named, such as most elements' outer s, or in no orbital, as between the atoms. Most metals' empty p shells aren't projected on, so their neighbours' counts and shares take in part of that weight.", "These states are calculated without spin–orbit coupling, which would split Ir 5d.", "The remaining notes are on the crystal's structure and ground state.", "r²SCAN can give a metal moments that are too large, or that the real one lacks, and can choose the wrong order."], "structure": {"cell": {"a": 7.788}, "sites": [["Mn", "4a", 0, 0, 0], ["Ir", "4b", 0.5, 0.5, 0.5], ["Pd", "24d", 0, 0.25, 0.25]], "relaxed_in": "r²SCAN", "starting_structure": "a calculated one from the Open Quantum Materials Database"}, "values": {"filled_shells": {"Mn 3d": {"electrons_per_atom": 5.4, "centre_eV": -3.0, "lower_mark_eV": -4.8, "upper_mark_eV": -1.1}, "Ir 5d": {"electrons_per_atom": 7.9, "centre_eV": -2.69, "lower_mark_eV": -5.1, "upper_mark_eV": -0.4}, "Pd 4d": {"electrons_per_atom": 9.3, "centre_eV": -2.85, "lower_mark_eV": -5.0, "upper_mark_eV": -0.7}}, "states_at_the_fermi_level_per_eV_per_atom": 1.09, "mean_states_per_eV_per_atom_in_ranges_from_the_fermi_level": {"−1.5 to 0 eV": 1.39, "−0.3 to 0 eV": 1.28, "0 to 0.3 eV": 0.82, "0 to 1.5 eV": 0.47}, "shares_at_the_fermi_level_percent": {"Pd 4d": 68, "Ir 5d": 23, "Mn 3d": 1, "the rest": 8}, "states_at_the_fermi_level_per_eV_per_atom_of_its_element": {"Mn 3d": 0.1, "Ir 5d": 1.99, "Pd 4d": 0.99}}, "ground_state": {"method": "r²SCAN", "program": "our DFT code", "energy_above_hull_meV_per_atom": 58, "magnetic_order": "antiferromagnetic"}, "notes_on_the_results": {"notes": ["Within 1.5 eV of the Fermi level the density of states, per eV and atom and averaged over about 0.1 eV, is highest (1.73) at the lower end of that range. Within 1.5 eV of the Fermi level it is lowest (0.30) at +1.00 eV."]}, "run_times": {"this_property": ["Our DFT code, r²SCAN single point with density of states (16 atoms, 245 k-points, 1,296-point k-mesh for the density of states, spin-polarised): 89 s on 16 vCPUs (AMD EPYC)."]}}